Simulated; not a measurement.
{"title": "Co-reactant's ligand exchange, on hydroxylated rutile SnO₂(110), with 4.7 terminal OH and 4.7 bridging OH per nm²: first Sn(NMe₂)₄ binds at O–H and loses NMe₂ as HNMe₂; and in this step H₂O replaces the grafted group's NMe₂ with OH, releasing HNMe₂", "sort": "co-reactant's ligand exchange", "process": "Steps of this sort occur in a co-reactant's half-cycle of atomic layer deposition. These molecules and this surface are one of many combinations that were calculated for comparison, and need not be a working process.", "equation": "O–Sn(NMe₂)₃* + H₂O → O–Sn(NMe₂)₂(OH)* + HNMe₂", "notation": "A star marks what is bound to the surface. The atoms before a grafted atom count the surface's hydrogens that its ligands have taken, and it may be bonded to more. NMe₂ is dimethylamido.", "surface": "hydroxylated rutile SnO₂(110), with 4.7 terminal OH and 4.7 bridging OH per nm², carrying the product of O–H* + Sn(NMe₂)₄ → O–Sn(NMe₂)₃* + HNMe₂. Its Sn atom is bonded to one O and one OH of the face's own", "molecules": ["Sn(NMe₂)₄, tetrakis(dimethylamido)tin (TDMASn)", "H₂O, water", "HNMe₂, dimethylamine"], "series": [{"series": "on several surfaces: first Sn(NMe₂)₄ binds at X–H and loses NMe₂ as HNMe₂; and in this step H₂O replaces the grafted group's NMe₂ with OH, releasing HNMe₂", "what_changes": "the surface", "here": "hydroxylated rutile SnO₂(110), with 4.7 terminal OH and 4.7 bridging OH per nm²"}, {"series": "on hydroxylated rutile SnO₂(110), with 4.7 terminal OH and 4.7 bridging OH per nm²: first SnL₄ binds at O–H and loses L as HL; and in this step H₂O replaces the grafted group's L with OH, releasing HL", "what_changes": "the ligand L", "here": "NMe₂"}, {"series": "on hydroxylated rutile SnO₂(110), with 4.7 terminal OH and 4.7 bridging OH per nm²: first a precursor of Sn binds at O–H and loses NMe₂ as HNMe₂; and in this step H₂O replaces the grafted group's NMe₂ with OH, releasing HNMe₂", "what_changes": "the rest of the precursor", "here": "Sn(NMe₂)₄"}, {"series": "on hydroxylated rutile SnO₂(110), with 4.7 terminal OH and 4.7 bridging OH per nm²: H₂O replaces one NMe₂ of grafted Sn(NMe₂)₄", "what_changes": "the number of ligands lost to the surface before", "here": 1}], "method": {"slab": "The slab was cut from the bulk crystal, with 4 trilayers, of which the lowest 2 are held. Water was split on it, at places that were sought with the learned potential PET-MAD and ranked in r²SCAN+rVV10. Its back has the same ending, which is held too. The cell has r²SCAN+rVV10's own lattice constants. Binding on this face changes with the number of layers. On the bare slab, split water is bound about 0.1 eV (6%) more weakly than with five or six. For this record DFT relaxed all but the 90 held atoms of the slab's 207 (Sn₄₉C₆H₄₁N₃O₁₀₈), in a periodic cell of 11.71 by 11.71 Å at 70° (1.29 nm²) that is 32.5 Å high.", "dft": "Plane-wave PAW DFT in our DFT code, with a cutoff of 540 eV (around which the plane waves fade out), the Γ point alone, Gaussian smearing of 0.01 eV and a dipole correction. Each gas is one molecule in a box, at the same cutoff. Structures were converged on r²SCAN+rVV10's own forces, to 0.03 eV/Å unless a doubt says otherwise, by our optimiser, in which a learned potential only chooses the next point. Each energy is then a single point with a search for lower electronic states, magnetic ones included. The values in HSE06-D3(BJ), rev-vdW-DF2 and RPBE are such single points on r²SCAN+rVV10's structures, and not those methods' own minima or saddles. RPBE has no dispersion term, so can put a state that dispersion binds, as it does a large adsorbed molecule, far too high.", "search": "Paths were searched with the potential PET-MAD (PET-MAD-S 1.6, learned from r²SCAN without spin), with D3(BJ) added. From 12 choices of reacting atoms it relaxed 213 poses with the bonds half made, tried to climb from 32 of them to saddles, and drove the bonds from 20 other starts, and found 21 paths, repeats included. The choices were of these sorts: at the grafted Sn, with the molecule's hydrogen going straight to the NMe₂; at the grafted Sn, with the molecule's proton passed on by an OH bonded to one Sn; at the grafted Sn, with the molecule's proton passed on by an OH bonded to two Sn. A second learned potential made 173 further searches for saddles and relaxed 200 poses of the adsorbed gas. 9 of the lowest paths were then tried in DFT. The record gives one that runs downhill from the gas if there is one, and otherwise the lowest, preferring those without side reactions. Each saddle has a negative curvature in DFT, and was followed down on both sides. A lower path, or another reaction altogether, may exist. Any barrier between the gas and the path's start wasn't searched for in DFT.", "zero_point_terms": "They are harmonic, from the vibrations of 20 atoms at and around the reacting bonds, with all the others held. Each is for r²SCAN+rVV10's own states, and needn't suit a method whose value is between others.", "warnings": "The optimiser's points go through the program's interface for dynamics, which can warn of a trajectory's energy whenever the search jumps to an unrelated structure. A real change of electronic state at a given structure shows against its single point, and is then listed as a doubt."}, "known_errors": ["This sort of step missed our check against measurements. Against 4 measured apparent activation energies, of silanes with silica's OH and of water with Al–CH₃, with zero-point terms added, r²SCAN+rVV10 was off by 0.27 eV on average (31% of their mean size), and too low in 2. On the same structures the error was 0.26 eV (30%) in HSE06-D3(BJ), 0.28 eV (33%) in rev-vdW-DF2, 0.48 eV (56%) in RPBE. Of 5 differences over 0.3 eV between those cases, r²SCAN+rVV10 had the right sign in 3, and was off by 0.45 eV (55%) on average. One reference was measured in supercritical CO₂, and one is our slope through two measured rates. No barrier of a metal precursor, or on a nitride, was checked. As a rough test of energies, one molecule's ligand exchanges in r²SCAN+rVV10 released this share of a whole cycle's measured heat, which includes the film's condensation: 72% for Al₂O₃.", "In 97 random steps of this kind, searched with one potential, a second search with twice the tries found a path more than 0.1 eV lower, or one with no barrier, in 16, where barriers averaged 0.9 eV. Three slower ones hadn't ended, and neither search can find a mechanism that wasn't among its routes.", "On our structures, mostly of non-metals, VASP's single points repeated 133 of r²SCAN+rVV10's barriers to 0.008 eV on average (1% of their mean size), and 159 reaction energies to 0.012 eV (1%). A finer k-mesh moved such values by under 0.01 eV on average (under 1%), and by 0.17 eV at most.", "Energies are electronic ones, extrapolated to no smearing, with no zero-point, thermal or entropy terms and no spin–orbit coupling. They hold for this slab and coverage, and the slab's size wasn't varied for this case."], "doubts": ["Some of these results are doubtful; see the notes after them."], "reacting_bonds": {"site_and_mechanism": "at the grafted Sn, with the molecule's hydrogen going straight to the NMe₂", "bonds_to_form": ["H209–N191", "Sn180–O208"], "bonds_to_break": ["O208–H209"], "bonds_free_to_break_or_stay": ["Sn180–N191"]}, "outcome": "One saddle was found on the path.", "values": [{"quantity": "barrier", "definition": "The energy of the saddle less that of the path's start.", "eV": {"r²SCAN+rVV10": 0.88, "HSE06-D3(BJ)": 1.02, "rev-vdW-DF2": 0.94, "RPBE": 0.98}, "agreement": "The slab's 3 methods with dispersion span 0.14 eV, or 16% of r²SCAN+rVV10's value.", "zero_point_term_to_add_eV": {"r²SCAN+rVV10": -0.12}}, {"quantity": "saddle's energy from the gas", "definition": "The energy of the saddle less that of the reactants apart. It's negative where the saddle lies below the gas's level.", "eV": {"r²SCAN+rVV10": 0.06, "HSE06-D3(BJ)": 0.27, "rev-vdW-DF2": 0.18, "RPBE": 0.71}, "agreement": "The slab's 3 methods with dispersion agree on the sign, and span 0.21 eV. RPBE, without dispersion, has the same sign as r²SCAN+rVV10.", "zero_point_term_to_add_eV": {"r²SCAN+rVV10": 0.03}}, {"quantity": "reverse barrier", "definition": "The energy of the saddle less that of the path's end.", "eV": {"r²SCAN+rVV10": 0.5, "HSE06-D3(BJ)": 0.5, "rev-vdW-DF2": 0.46, "RPBE": 0.6}, "agreement": "The slab's 3 methods with dispersion span 0.04 eV, or 8% of r²SCAN+rVV10's value.", "zero_point_term_to_add_eV": {"r²SCAN+rVV10": -0.16}}, {"quantity": "adsorption energy", "definition": "The energy of the path's start less that of the reactants apart. It's negative where the gas binds, before it reacts. Only places near the reacting sites were searched.", "eV": {"r²SCAN+rVV10": -0.82, "HSE06-D3(BJ)": -0.75, "rev-vdW-DF2": -0.76, "RPBE": -0.27}, "agreement": "The slab's 3 methods with dispersion agree on the sign, and span 0.07 eV, or 9% of r²SCAN+rVV10's value. RPBE, without dispersion, has the same sign as r²SCAN+rVV10.", "zero_point_term_to_add_eV": {"r²SCAN+rVV10": 0.15}}, {"quantity": "reaction energy, with further reactions", "definition": "The energy of the products apart less that of the reactants apart. It's negative where the step releases energy. The surface after was relaxed from this path's end, and may not be in its lowest form. It isn't that of the equation as written, since other bonds have changed too (in the surface after the step, H167–N182 formed).", "eV": {"r²SCAN+rVV10": -0.9, "HSE06-D3(BJ)": -0.86, "rev-vdW-DF2": -0.84, "RPBE": -1.55}, "agreement": "The slab's 3 methods with dispersion agree on the sign, and span 0.06 eV, or 7% of r²SCAN+rVV10's value. RPBE, without dispersion, has the same sign as r²SCAN+rVV10.", "zero_point_term_to_add_eV": {"r²SCAN+rVV10": 0.11}}, {"quantity": "reaction energy to the lowest product found", "definition": "The same equation's energy, to the lowest product of a separate search over sites and conformers, which a learned potential proposed and DFT relaxed. No path to that product was calculated. This case's series take this value. Its route or site, before it relaxed: at the grafted Sn, with the molecule's proton passed on by an OH bonded to two Sn. In it O162 is bonded to H209, Sn147 and Sn149; Sn180 is bonded to O208, O161, N191, N182 and O173; O208 is bonded to H210 and Sn180; H209 is bonded to O162.", "eV": {"r²SCAN+rVV10": -0.54, "HSE06-D3(BJ)": -0.51, "rev-vdW-DF2": -0.43, "RPBE": -0.86}, "agreement": "The slab's 3 methods with dispersion agree on the sign, and span 0.11 eV, or 20% of r²SCAN+rVV10's value. RPBE, without dispersion, has the same sign as r²SCAN+rVV10."}, {"quantity": "reaction energy before anything leaves", "definition": "The energy of the path's end less that of the reactants apart.", "eV": {"r²SCAN+rVV10": -0.44, "HSE06-D3(BJ)": -0.23, "rev-vdW-DF2": -0.28, "RPBE": 0.11}, "agreement": "The slab's 3 methods with dispersion agree on the sign, and span 0.21 eV, or 48% of r²SCAN+rVV10's value. RPBE, without dispersion, has the opposite sign to r²SCAN+rVV10.", "zero_point_term_to_add_eV": {"r²SCAN+rVV10": 0.19}}, {"quantity": "desorption energy of what leaves, with further reactions", "definition": "The energy of the products apart less that of the path's end. It includes the surface's relaxation afterwards, and no barrier to it was searched for. It isn't that of the equation as written, since other bonds have changed too (in the surface after the step, H167–N182 formed).", "eV": {"r²SCAN+rVV10": -0.47, "HSE06-D3(BJ)": -0.63, "rev-vdW-DF2": -0.56, "RPBE": -1.66}, "agreement": "The slab's 3 methods with dispersion agree on the sign, and span 0.16 eV, or 34% of r²SCAN+rVV10's value. RPBE, without dispersion, has the same sign as r²SCAN+rVV10.", "zero_point_term_to_add_eV": {"r²SCAN+rVV10": -0.08}}], "rate_constants": {"about": "log₁₀ of rates in s⁻¹ over one saddle at one site, by harmonic transition-state theory. Each takes its method's energies, and r²SCAN+rVV10's quantum vibrations of the atoms that the zero-point terms cover, with those under 50 cm⁻¹ raised to that. The spread is that of the methods with dispersion. It isn't the whole error, since tunnelling, other paths, anharmonic motion and the other atoms' entropy are left out. None is given where a barrier is too low for the theory, or from a molecule that the method binds by under 3kT. They haven't been checked against measurements, and aren't rates of growth or etching.", "tables": [{"of": "From the gas over the saddle. It's for a free site and an ideal gas at 1 Torr, and holds while adsorbed molecules mostly desorb again. None is given where they would mostly fill the site.", "rates": [{"celsius": 100, "log10_per_second": {"r²SCAN+rVV10": 0.9, "HSE06-D3(BJ)": -1.9, "rev-vdW-DF2": -0.7, "RPBE": -7.8}, "spread_in_decades": 2.8}, {"celsius": 200, "log10_per_second": {"r²SCAN+rVV10": 1.1, "HSE06-D3(BJ)": -1.1, "rev-vdW-DF2": -0.2, "RPBE": -5.7}, "spread_in_decades": 2.2}, {"celsius": 300, "log10_per_second": {"r²SCAN+rVV10": 1.2, "HSE06-D3(BJ)": -0.6, "rev-vdW-DF2": 0.2, "RPBE": -4.4}, "spread_in_decades": 1.8}, {"celsius": 400, "log10_per_second": {"r²SCAN+rVV10": 1.4, "HSE06-D3(BJ)": -0.2, "rev-vdW-DF2": 0.5, "RPBE": -3.4}, "spread_in_decades": 1.6}]}, {"of": "From the path's start over the saddle. The molecule can desorb instead, so this doesn't rank gases by how readily they react.", "rates": [{"celsius": 100, "log10_per_second": {"r²SCAN+rVV10": 2.4, "HSE06-D3(BJ)": 0.5, "rev-vdW-DF2": 1.7, "RPBE": 1.2}, "spread_in_decades": 1.9}, {"celsius": 200, "log10_per_second": {"r²SCAN+rVV10": 4.7, "HSE06-D3(BJ)": 3.2, "rev-vdW-DF2": 4.1, "RPBE": 3.7}, "spread_in_decades": 1.5}, {"celsius": 300, "log10_per_second": {"r²SCAN+rVV10": 6.1, "HSE06-D3(BJ)": 4.9, "rev-vdW-DF2": 5.7, "RPBE": null}, "spread_in_decades": 1.2}, {"celsius": 400, "log10_per_second": {"r²SCAN+rVV10": 7.2, "HSE06-D3(BJ)": 6.1, "rev-vdW-DF2": 6.8, "RPBE": null}, "spread_in_decades": 1.1}]}]}, "states": {"about": "All of these are r²SCAN+rVV10's, unless a key names another method. An atom's number is its place in the cell, and a bonded neighbour is any atom within about 1.3 times the sum of the covalent radii, which at a saddle can be a mere contact. Energies count from the surface before the step, with any arriving gas far away. An imaginary wavenumber is from DFT's curvature along a direction that the optimiser's model gave, so its size is a lower limit. Stiff vibrations are the harmonic ones above 1300 cm⁻¹, of the atoms around the reacting bonds alone. A slab's gap and edges are those of the whole thin slab at its k-points, surface states and underside included, so they aren't the material's own. Where a molecule has no bound empty level, its LUMO is a state of its box. The dipole is the whole cell's, and is positive where its positive end is on top.", "in_order": [{"state": "the surface before the step", "is": "a minimum", "lengths_Å": {"Sn180–N191": 2.07}, "bonded_neighbours_Å": {"Sn180": "N200 2.03, N191 2.07, N182 2.10, O161 2.09, O173 2.22", "N191": "C192 1.44, C190 1.45, Sn180 2.07"}, "bader_charges_e": {"Sn180": 2.29, "N191": -1.22}, "gap_eV": {"r²SCAN+rVV10": 0.05, "HSE06-D3(BJ)": 0.6}, "band_edges_from_the_vacuum_eV": {"HSE06-D3(BJ)": {"highest_filled": -5.28, "lowest_empty": -4.68}}, "dipole_e_Å": 0.39}, {"state": "the arriving gas", "is": "a molecule of H₂O", "lengths_Å": {"O208–H209": 0.96}, "stiff_vibrations_per_cm": [1642, 3811, 3913], "bonded_neighbours_Å": {"O208": "H209 0.96, H210 0.96", "H209": "O208 0.96"}, "bader_charges_e": {"O208": -1.13, "H209": 0.57}, "homo_lumo_gap_eV": {"r²SCAN+rVV10": 7.22, "HSE06-D3(BJ)": 7.97}}, {"state": "the path's start", "is": "a minimum", "energy_eV": -0.82, "lengths_Å": {"H209–N191": 1.92, "Sn180–O208": 4.32, "O208–H209": 0.98, "Sn180–N191": 2.08}, "bonded_neighbours_Å": {"Sn180": "N200 2.02, N191 2.08, N182 2.09, O161 2.11, O173 2.21", "N191": "C192 1.46, C190 1.46, Sn180 2.08", "O208": "H210 0.97, H209 0.98", "H209": "O208 0.98"}, "bader_charges_e": {"Sn180": 2.29, "N191": -1.22, "O208": -1.24, "H209": 0.6, "sum over the atoms from the gas": -0.02}, "gap_eV": {"r²SCAN+rVV10": 0.3, "HSE06-D3(BJ)": 0.98}, "dipole_e_Å": 0.3}, {"state": "the saddle", "is": "a saddle", "energy_eV": 0.06, "lengths_Å": {"H209–N191": 1.31, "Sn180–O208": 2.43, "O208–H209": 1.18, "Sn180–N191": 2.2}, "angles_deg": {"O208–H209–N191": 149, "Sn180–N191–H209": 78, "H209–O208–Sn180": 70, "N191–Sn180–O208": 62}, "imaginary_wavenumber_per_cm": 825, "bonded_neighbours_Å": {"Sn180": "N200 2.06, N182 2.12, N191 2.20, O161 2.13, O173 2.22, O208 2.43", "N191": "H209 1.31, C192 1.46, C190 1.46, Sn180 2.20", "O208": "H210 0.96, H209 1.18, Sn180 2.43", "H209": "O208 1.18, N191 1.31"}, "bader_charges_e": {"Sn180": 2.32, "N191": -1.21, "O208": -1.23, "H209": 0.56}, "gap_eV": {"r²SCAN+rVV10": 0.42, "HSE06-D3(BJ)": 1.22}, "dipole_e_Å": 0.51}, {"state": "the path's end", "is": "a minimum", "energy_eV": -0.44, "lengths_Å": {"H209–N191": 1.02, "Sn180–O208": 2.03, "O208–H209": 1.9, "Sn180–N191": 2.42}, "bonded_neighbours_Å": {"Sn180": "O208 2.03, O173 2.16, O161 2.25, N200 2.10, N182 2.11, N191 2.42", "N191": "H209 1.02, C192 1.47, C190 1.47, Sn180 2.42", "O208": "H210 0.96, Sn180 2.03", "H209": "N191 1.02"}, "bader_charges_e": {"Sn180": 2.36, "N191": -1.12, "O208": -1.2, "H209": 0.44}, "gap_eV": {"r²SCAN+rVV10": 0.18, "HSE06-D3(BJ)": 0.89}, "dipole_e_Å": 0.63}, {"state": "the surface after the step", "is": "a minimum", "lengths_Å": {"Sn180–O208": 1.97}, "stiff_vibrations_per_cm": [1355, 1505, 2725, 3478, 3795], "bonded_neighbours_Å": {"Sn180": "O208 1.97, O161 2.09, O173 2.13, N200 2.04, N182 2.19", "O208": "H210 0.96, Sn180 1.97"}, "bader_charges_e": {"Sn180": 2.37, "O208": -1.21}, "gap_eV": {"r²SCAN+rVV10": 0.6, "HSE06-D3(BJ)": 1.43}, "band_edges_from_the_vacuum_eV": {"r²SCAN+rVV10": {"highest_filled": -5.16, "lowest_empty": -4.56}, "HSE06-D3(BJ)": {"highest_filled": -5.81, "lowest_empty": -4.38}}, "dipole_e_Å": 0.45, "other_bonds_since_the_reactants": "H167–N182 formed, and O160–H167 parted"}, {"state": "the leaving gas", "is": "a molecule of C₂H₇N", "lengths_Å": {"H209–N191": 1.01}, "bonded_neighbours_Å": {"N191": "H209 1.01, C192 1.45, C190 1.45", "H209": "N191 1.01"}, "bader_charges_e": {"N191": -1.03, "H209": 0.34}, "homo_lumo_gap_eV": {"r²SCAN+rVV10": 5.15, "HSE06-D3(BJ)": 5.61}}]}, "structures": {"about": "Positions in Å of the reacting groups and the atoms that hold them, with the vacuum along +z. The slab is periodic in its plane, so two bonded atoms may be printed a cell apart. The minima and saddles are r²SCAN+rVV10's.", "the path's start": "O161 4.10 10.91 19.84; O173 5.40 8.45 20.53; Sn180 4.70 10.17 21.72; N182 6.70 10.13 22.34; C190 3.88 11.85 24.05; N191 3.92 11.90 22.59; C192 4.28 13.23 22.14; H193 3.03 12.43 24.41; H194 3.77 10.83 24.41; H195 4.79 12.28 24.50; H196 3.56 13.95 22.52; H197 4.27 13.29 21.05; H198 5.28 13.56 22.48; N200 3.41 8.88 22.59; O208 1.23 12.70 22.21; H209 2.05 12.15 22.22; H210 0.54 12.26 21.68", "the saddle": "O161 4.20 10.90 19.83; O173 5.37 8.43 20.54; Sn180 4.60 10.12 21.77; N182 6.67 10.26 22.22; C190 4.07 12.01 24.24; N191 4.00 11.97 22.78; C192 4.25 13.29 22.20; H193 3.21 12.55 24.65; H194 4.09 11.00 24.65; H195 4.97 12.54 24.57; H196 3.51 14.00 22.58; H197 4.16 13.25 21.12; H198 5.24 13.68 22.46; N200 3.92 8.80 23.19; O208 2.30 10.83 21.52; H209 2.86 11.53 22.29; H210 1.52 10.36 21.85", "the path's end": "O161 4.20 10.91 19.86; O173 5.40 8.37 20.56; Sn180 4.63 9.94 21.84; N182 6.68 10.29 22.19; C190 4.17 12.15 24.34; N191 4.04 12.04 22.88; C192 4.25 13.35 22.22; H193 3.35 12.74 24.76; H194 4.18 11.16 24.79; H195 5.11 12.65 24.58; H196 3.54 14.08 22.61; H197 4.11 13.24 21.15; H198 5.26 13.71 22.41; N200 4.34 8.58 23.41; O208 2.61 10.17 21.71; H209 3.09 11.75 22.66; H210 2.13 9.42 22.06"}, "notes_on_the_results": {"doubts": ["The prepared surface is metastable. In r²SCAN+rVV10 the step before also gave a product 0.53 eV lower, in which a further proton or ligand had moved.", "What leaves is still bonded at the path's end (Sn180–N191), yet its leaving costs little or nothing. The surface's rearrangement afterwards probably hides that cost, so the desorption energy and the largest rise may be far too low.", "By the surface after the step, H167–N182 formed, and O160–H167 parted too. The equation doesn't show that, and the energies include it.", "One of the potential's lowest adsorbed complexes reacted as DFT relaxed it, by this step or another, so there may be a way with no barrier, or a deeper well before the saddle."]}, "run_times": ["search for the lowest product with the learned potential PET-MAD and D3(BJ), 2 runs (210 to 217 atoms): 1,433 to 1,504 s each on 16 vCPUs (AMD EPYC).", "first guesses at the step's saddles with the learned potential PET-MAD and D3(BJ), 2 runs (210 to 217 atoms): 799 to 1,012 s each on 16 vCPUs (AMD EPYC, Intel Xeon).", "relaxations with a learned potential, and not DFT, 3 runs (200 to 210 atoms): 49 to 61 s each on one shared H100.", "checks of the proposed structures with the learned potential PET-MAD and D3(BJ), 3 runs (210 to 217 atoms): 78 to 561 s each on 8 vCPUs (Intel Xeon).", "r²SCAN+rVV10 relaxation in our DFT code, with the learned potential PET-MAD choosing the steps, 16 runs (180 to 210 atoms): 51 to 593 s each on 16 vCPUs (AMD EPYC, Intel Xeon).", "r²SCAN+rVV10 single point in our DFT code, with a search for lower electronic states, 19 runs (180 to 210 atoms): 71 to 451 s each on 16 vCPUs (AMD EPYC).", "r²SCAN+rVV10 relaxation of a molecule in our DFT code, with the learned potential PET-MAD choosing the steps (37 atoms): 37 s on 16 vCPUs (AMD EPYC).", "r²SCAN+rVV10 single point of a molecule in our DFT code, with a search for lower electronic states (37 atoms): 30 s on 16 vCPUs (AMD EPYC).", "relaxations with the learned potential PET-MAD and D3(BJ), 2 runs (200 to 207 atoms): 249 to 384 s each on 16 vCPUs (Intel Xeon).", "search for the step's paths with the learned potential PET-MAD and D3(BJ) (210 atoms): 8,088 s on 16 vCPUs (Intel Xeon).", "searches for saddles and their ends with a learned potential, and not DFT, 3 runs (210 atoms): 56 to 690 s each on one shared H100.", "turning groups about their bonds, with no energies: 5 s on 4 vCPUs (AMD EPYC).", "r²SCAN+rVV10 relaxation of a molecule in our DFT code, with the learned potential PET-MAD choosing the steps, 3 runs (3 to 10 atoms): 12 to 25 s each on 8 vCPUs (AMD EPYC, Intel Xeon).", "r²SCAN+rVV10 single point of a molecule in our DFT code, with a search for lower electronic states, 3 runs (3 to 10 atoms): 15 to 34 s each on 8 vCPUs (AMD EPYC).", "r²SCAN+rVV10 search for saddles and their ends in our DFT code, with the learned potential PET-MAD choosing the steps (210 atoms): 5,502 s on 16 vCPUs (AMD EPYC).", "rev-vdW-DF2 single point in our DFT code, with a search for lower electronic states, 2 runs (200 to 207 atoms): 222 to 312 s each on 16 vCPUs (AMD EPYC).", "RPBE single point in our DFT code, with a search for lower electronic states, 2 runs (200 to 207 atoms): 145 to 204 s each on 16 vCPUs (AMD EPYC).", "HSE06-D3(BJ) single point in our DFT code, with a search for lower electronic states, 2 runs (200 to 207 atoms): 25 to 26 s each on one H200.", "rev-vdW-DF2 single point of a molecule in our DFT code, with a search for lower electronic states, 2 runs (3 to 10 atoms): 11 to 20 s each on 8 vCPUs (AMD EPYC, Intel Xeon).", "RPBE single point of a molecule in our DFT code, with a search for lower electronic states, 2 runs (3 to 10 atoms): 6 to 14 s each on 8 vCPUs (AMD EPYC).", "HSE06-D3(BJ) single point of a molecule in our DFT code, with a search for lower electronic states, 2 runs (3 to 10 atoms): 12 to 25 s each on 8 vCPUs (AMD EPYC).", "rev-vdW-DF2 single points on 4 structures in our DFT code, with a search for lower electronic states (210 atoms): 833 s on 16 vCPUs (Intel Xeon).", "RPBE single points on 4 structures in our DFT code, with a search for lower electronic states (210 atoms): 421 s on 16 vCPUs (AMD EPYC).", "HSE06-D3(BJ) single points on 4 structures in our DFT code, with a search for lower electronic states (210 atoms): 87 s on one H200.", "r²SCAN+rVV10 force constants by finite differences in our DFT code, 5 runs (200 to 210 atoms): 1,053 to 2,197 s each on 16 vCPUs (AMD EPYC, Intel Xeon).", "r²SCAN+rVV10 force constants by finite differences in our DFT code, 2 runs (3 to 10 atoms): 35 to 230 s each on 8 vCPUs (AMD EPYC)."]}